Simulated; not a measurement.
{"formula": "HfPd2Al5", "space_group": "I4/mmm", "property": "optical response and colour of a metal", "method": {"name": "r²SCAN", "program": "dft", "known_error": "In our tests on 21 metals, its reflectance near 633 nm missed the measured one by 4 percentage points in the median, but by 19 to 28 in copper, TiN and AuAl₂, and in an earlier test by 38 in VN."}, "notes": ["The spectrum is that of independent particles, without local fields or spin–orbit coupling. The free electrons' damping isn't calculated, but taken as 0.1 eV. The transitions between bands are smeared by 0.1 eV, and their lifetimes, which would smooth peaks and dips, are left out.", "A reflectance is a flat surface's at normal incidence, and the colour is that of its mirror reflection in daylight. They and ε are means over polarisations. The film is free-standing and has that mean ε, and the sunlight is AM1.5G. The sphere is far smaller than the wavelength, and a value for a range is a mean over photon energy. The dip is the lowest clear local minimum from 390 to 750 nm, and its place is only rough.", "The lowest plasmon is taken as the first energy at which ε₁ rises through zero with an ε₂ under 2, or under 5 if that zero is sharp. The strongest peak of energy loss can lie far higher. Over 8 eV ε₁ often grazes zero, so the plasmon can be many eV wide, and another zero could have counted. Its energy hasn't been tested against measurement."], "values": {"unscreened_plasma_energy_of_free_electrons_eV": 3.98, "least_unscreened_plasma_energy_over_polarisations_eV": 2.86, "polarisation_of_plasmon_and_onset": "across c", "lowest_plasmon_eV": 17.11, "interband_onset_eV": null, "reflectance_percent": {"450 nm": 55, "550 nm": 56, "633 nm": 56, "650 nm": 56}, "permittivity_at_633_nm": {"ε1": 5.1, "ε2": 28}, "dip_in_reflectance": {"wavelength_nm": 400, "reflectance_percent": 50}, "interband_ε2": {"0.5 eV": 23, "0.75 eV": 20, "1 eV": 29, "1.25 eV": 31, "1.5 eV": 32, "2 eV": 27, "3 eV": 16, "5 eV": 9.3}, "colour_CIELAB": {"L*": 80, "a*": 0, "b*": 1, "C*": 1}, "sunlight_absorbed_by_an_opaque_piece_percent": 43, "daylight_through_a_10_nm_film_percent": 17, "width_of_hyperbolic_range_eV": 0.0, "absorption_of_a_small_sphere_in_water_um2_per_um3": {"400 to 700 nm": 12, "700 to 1350 nm": 3.9}, "mean_interband_ε2_from_800_to_2500_nm": 27}, "structure": {"cell": {"a": 4.075, "c": 15.003}, "sites": [["Hf", "2a", 0, 0, 0], ["Pd", "4e", 0, 0, 0.2387], ["Al", "2b", 0, 0, 0.5], ["Al", "8g", 0, 0.5, 0.1378]], "relaxed_in": "r²SCAN", "starting_structure": "a calculated one, made by putting other elements into a structure from the Materials Project or the Crystallography Open Database and relaxing it with the learned potential PET-OMat"}, "ground_state": {"method": "r²SCAN", "program": "dft", "energy_above_hull_meV_per_atom": 8, "magnetic_order": "none"}, "notes_on_the_results": {"notes": ["The free electrons' plasma energy is 3.98 eV (4.4 across c and 2.9 along c). The plasmon is given for light polarised across c, where the crystal conducts best. That polarisation's ε₁ first rises through zero at 0.76 eV, but with an ε₂ of 23 that is too damped to count as a plasmon. The lowest zero that is sharp, or has little loss, is the plasmon at 17.11 eV.", "Up to 8 eV, the mean ε₂ of the transitions between bands has a local peak of 32 at 1.5 eV. For light polarised across c, the ε₂ of the transitions between bands is already over 1 at 0.3 eV, the lowest energy that is looked at, so no onset is given. A clear window, in which it stays under 1 just above the plasmon, is looked for only where the plasmon lies under 5 eV.", "The absorption of a small sphere of it in water has no strong, clear peak between 0.5 and 5 eV, but rises to 58 μm² per μm³ by 5 eV. The sphere's plasmon needs ε₁ near −3.5 and a small ε₂.", "From 0.39 eV to 0.75 eV, ε₁ is negative for one polarisation and positive for another, and that is the widest of several such stretches. But to count as hyperbolic it has to be larger in size than ε₂ in both, and no such range is 0.05 eV wide. Within that stretch it comes nearest at 0.64 eV, where ε is −14 + 24i across c and 17 + 30i along c."]}, "run_times": {"this_property": ["r²SCAN single point with independent-particle optics (8 atoms, 512 k-points, 94 bands, k·p interpolation between the k-points): 53 s on 4 vCPUs (AMD EPYC)."]}}